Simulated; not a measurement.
{"formula": "Ca2ZrSe4", "space_group": "Pbam", "property": "phonon spectrum", "method": {"name": "harmonic phonons by finite displacements in r²SCAN+rVV10", "program": "The DFT code for the forces and phonopy 4.13 for the interpolation, with our own scripts for the force constants and sums", "known_error": "In our tests of r²SCAN on insulators without moments, the highest optical frequency at Γ, without any longitudinal shift, was typically 1.3% from the measured one (91 crystals) and the entropy at 298 K 1.2% (62), with nine in ten within about 6 and 4%, but one soft polar mode was 30% too low."}, "notes": ["The force constants are from frozen waves at 8 distinct wavevectors, on a superlattice that is at least 8 Å across.", "The LO–TO splitting is from Born charges and ε∞ found by perturbation theory with r²SCAN.", "The optical frequencies at Γ are without the shift of the longitudinal modes.", "On a superlattice under 10 Å across the displacements may be off by 5% or more, since it has few of the long waves on which they rest.", "The sums over the modes are given whether or not the crystal survives to each temperature, and leave out anharmonicity and thermal expansion.", "An instability between the calculated wavevectors could be missed, as could a weak one to a uniform strain.", "The Debye temperature is that of a Debye spectrum with the same mean frequency, and can lie far from the usual one, which rests on the sound waves.", "The dispersion's lines are in the reciprocal axes of the conventional cell, and run from Γ up to the wave that doubles the primitive cell. A point with * is interpolated, which is least sure for the lowest branches, and can make a real mode imaginary. At ζ = 0 the longitudinal modes have their shift for that direction. On a superlattice under 10 Å across, a low mode with * can be off by half or more, as one was in our test of HfVGe.", "Wavevectors q are in the reciprocal axes of the conventional cell.", "The remaining notes are on the crystal's structure and ground state.", "The gap in r²SCAN+rVV10 is typically 20 to 30% too narrow, by our tests."], "structure": {"cell": {"a": 7.302, "b": 12.232, "c": 4.029}, "sites": [["Ca", "4g", 0.0992, 0.3171, 0], ["Zr", "2b", 0, 0, 0.5], ["Se", "4g", 0.2413, 0.046, 0], ["Se", "4h", 0.118, 0.794, 0.5]], "relaxed_in": "r²SCAN+rVV10", "starting_structure": "a calculated one from the Alexandria database"}, "values": {"has_imaginary_modes": false, "highest_frequency_cm-1": 270, "optical_frequencies_at_gamma_cm-1": [27, 35, 57, 61, 67, 70, 82, 87, 92, 97, 104, 106, 111, 131, 132, 132, 133, 136, 140, 143, 151, 161, 172, 172, 173, 178, 186, 187, 188, 194, 195, 202, 210, 211, 214, 215, 235, 249, 257], "highest_longitudinal_frequency_at_gamma_cm-1": 270, "frequencies_at_zone_boundary_cm-1": {"q = (0, 1/2, 0)": [25, 25, 33, 33, 48, 48, 49, 49, 75, 75, 90, 90, 100, 100, 111, 111, 131, 131, 136, 136, 142, 142, 149, 149, 166, 166, 172, 172, 183, 183, 186, 186, 203, 203, 208, 208, 215, 215, 244, 244, 260, 260], "q = (1/2, 0, 0)": [26, 26, 40, 40, 55, 55, 71, 71, 76, 76, 85, 85, 100, 100, 108, 108, 125, 125, 127, 127, 134, 134, 148, 148, 156, 156, 167, 167, 190, 190, 196, 196, 200, 200, 201, 201, 227, 227, 240, 240, 267, 267], "q = (1/2, 1/2, 0)": [26, 26, 42, 42, 51, 51, 68, 68, 72, 72, 96, 96, 99, 99, 109, 109, 122, 122, 125, 125, 134, 134, 145, 145, 157, 157, 173, 173, 194, 194, 194, 194, 200, 200, 201, 201, 220, 220, 254, 254, 256, 256], "q = (0, 0, 1/2)": [36, 38, 40, 77, 82, 86, 92, 96, 101, 103, 107, 108, 112, 114, 120, 120, 123, 134, 136, 141, 142, 148, 149, 154, 154, 156, 171, 176, 176, 179, 183, 192, 193, 207, 217, 218, 222, 224, 227, 229, 240, 262], "q = (0, 1/2, 1/2)": [39, 39, 58, 58, 84, 84, 92, 92, 100, 100, 108, 108, 117, 117, 121, 121, 125, 125, 142, 142, 146, 146, 151, 151, 153, 153, 174, 174, 177, 177, 188, 188, 199, 199, 219, 219, 221, 221, 227, 227, 252, 252], "q = (1/2, 1/2, 1/2)": [41, 41, 65, 65, 82, 82, 86, 86, 106, 106, 113, 113, 128, 128, 129, 129, 137, 137, 139, 139, 147, 147, 148, 148, 151, 151, 157, 157, 186, 186, 187, 187, 203, 203, 208, 208, 214, 214, 229, 229, 238, 238], "q = (1/2, 0, 1/2)": [41, 41, 63, 63, 87, 87, 91, 91, 103, 103, 106, 106, 128, 128, 129, 129, 134, 134, 140, 140, 143, 143, 149, 149, 157, 157, 157, 157, 186, 186, 186, 186, 204, 204, 207, 207, 215, 215, 228, 228, 239, 239]}, "dispersion_cm-1": {"(ζ, 0, 0)": {"ζ = 0": [0, 0, 0, 27, 35, 57, 61, 67, 74, 82, 88, 92, 97, 106, 106, 111, 131, 132, 132, 133, 136, 140, 143, 151, 161, 172, 173, 173, 178, 186, 187, 194, 195, 202, 209, 210, 214, 215, 235, 248, 257, 270], "ζ = 1/4*": [23, 27, 28, 44, 45, 52, 53, 73, 77, 79, 80, 87, 95, 105, 110, 118, 124, 126, 130, 133, 134, 136, 142, 146, 163, 165, 169, 175, 184, 185, 189, 192, 196, 203, 211, 212, 216, 219, 235, 248, 261, 269], "ζ = 1/2": [26, 26, 40, 40, 55, 55, 71, 71, 76, 76, 85, 85, 100, 100, 108, 108, 125, 125, 127, 127, 134, 134, 148, 148, 156, 156, 167, 167, 190, 190, 196, 196, 200, 200, 201, 201, 227, 227, 240, 240, 267, 267]}, "(0, ζ, 0)": {"ζ = 0": [0, 0, 0, 27, 35, 57, 61, 67, 71, 82, 87, 92, 100, 104, 106, 111, 131, 132, 133, 136, 140, 143, 146, 151, 161, 172, 173, 173, 180, 186, 187, 188, 194, 202, 210, 211, 214, 215, 235, 249, 254, 268], "ζ = 1/4*": [17, 17, 26, 27, 37, 47, 61, 65, 68, 80, 87, 95, 96, 104, 107, 112, 131, 132, 134, 136, 141, 143, 147, 151, 162, 170, 172, 172, 181, 186, 186, 186, 197, 203, 209, 212, 214, 215, 236, 252, 253, 266], "ζ = 1/2": [25, 25, 33, 33, 48, 48, 49, 49, 75, 75, 90, 90, 100, 100, 111, 111, 131, 131, 136, 136, 142, 142, 149, 149, 166, 166, 172, 172, 183, 183, 186, 186, 203, 203, 208, 208, 215, 215, 244, 244, 260, 260]}, "(0, 0, ζ)": {"ζ = 0": [0, 0, 0, 27, 57, 61, 67, 70, 71, 82, 87, 92, 97, 104, 111, 131, 132, 132, 133, 136, 140, 143, 151, 161, 171, 172, 173, 173, 178, 186, 187, 188, 194, 195, 202, 210, 211, 215, 235, 249, 257, 267], "ζ = 1/4*": [43, 51, 53, 54, 62, 80, 85, 93, 95, 101, 106, 108, 111, 115, 123, 127, 128, 129, 137, 138, 143, 145, 149, 149, 154, 161, 167, 168, 183, 184, 191, 196, 199, 199, 204, 207, 209, 211, 227, 237, 257, 259], "ζ = 1/2": [36, 38, 40, 77, 82, 86, 92, 96, 101, 103, 107, 108, 112, 114, 120, 120, 123, 134, 136, 141, 142, 148, 149, 154, 154, 156, 171, 176, 176, 179, 183, 192, 193, 207, 217, 218, 222, 224, 227, 229, 240, 262]}}, "density_of_states": {"bin_width_cm-1": 20, "percent_of_modes": [0, 2, 7, 7, 9, 10, 14, 11, 7, 12, 10, 6, 4, 1]}, "mean_frequency_cm-1": 145, "mean_frequency_by_element_cm-1": {"Ca": 166, "Zr": 135, "Se": 137}, "debye_temperature_of_the_mean_frequency_K": 278, "widest_gap_cm-1": 0, "zero_point_energy_meV_per_atom": 27.0, "vibrational_free_energy_meV_per_atom": {"50 K": 26, "100 K": 21, "200 K": 0, "298 K": -34, "600 K": -179, "1000 K": -431}, "vibrational_entropy_J_per_K_mol_atoms": {"50 K": 4.6, "100 K": 13.6, "200 K": 27.7, "298 K": 37.0, "600 K": 54.0, "1000 K": 66.7}, "isochoric_heat_capacity_J_per_K_mol_atoms": {"50 K": 8.6, "100 K": 17.4, "200 K": 22.5, "298 K": 23.8, "600 K": 24.7, "1000 K": 24.8}, "isochoric_specific_heat_at_298_K_J_per_g_K": 0.342, "mean_on_site_force_constant_N_per_m": {"Ca": 74, "Zr": 126, "Se": 98}, "rms_displacement_along_one_axis_at_298_K_Å": {"Ca": 0.122, "Zr": 0.123, "Se": 0.098}, "rms_displacement_along_one_axis_at_0_K_Å": {"Ca": 0.056, "Zr": 0.045, "Se": 0.043}, "rms_displacement_by_axis_at_298_K_Å": {"Ca": {"a": 0.106, "b": 0.157, "c": 0.093}, "Zr": {"a": 0.136, "b": 0.099, "c": 0.13}, "Se": {"a": 0.098, "b": 0.103, "c": 0.094}}}, "ground_state": {"method": "r²SCAN+rVV10", "program": "dft", "energy_above_hull_meV_per_atom": 53, "magnetic_order": "none"}, "notes_on_the_results": {"notes": ["The zone's boundary is listed only where a wave doubles the cell. The softest mode there has 73% of its kinetic energy on Zr and 25% on Se, and moves the atoms mostly along c. Zr moves furthest.", "The spectrum has no gap wider than 6 cm⁻¹."]}, "run_times": {"this_property": ["r²SCAN+rVV10 single point (14 atoms, 96 k-points): 33 s on 4 vCPUs (AMD EPYC).", "r²SCAN+rVV10 single point, 62 runs: from 12 s (14 atoms, 96 k-points) to 47 s (28 atoms, 48 k-points) on 16 vCPUs (AMD EPYC), summing to 33 min.", "r²SCAN DFPT permittivity and Born charges with their ground state (14 atoms, 72 k-points, further k-points of its own for the field's response): 98 s on 16 vCPUs (AMD EPYC).", "phonopy, phonon spectrum and thermal properties from given force constants (14 atoms): 3 s on 4 vCPUs (AMD EPYC).", "phonopy, phonon density of states from given force constants (14 atoms): 2 s on 4 vCPUs (AMD EPYC).", "phonopy, phonon dispersion from given force constants (14 atoms): 2 s on 4 vCPUs (AMD EPYC).", "Together these used 9.2 vCPU-hours."]}}